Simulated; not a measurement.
{"formula": "ZnCl2", "space_group": "Pna2_1", "property": "refractive index and optical absorption", "method": {"name": "r²SCAN+rVV10 by independent particles, moved to HSE06's gap, without excitons, local fields, phonons or spin–orbit coupling", "program": "dft", "known_error": "In our tests on 54 crystals with direct gaps over 1.2 eV, it missed the refractive index measured below the gap by 3% on average, while Abbe numbers were about a quarter too high, and absorption near the edge was often only half the measured."}, "notes": ["The onsets rest on HSE06's gap, which is too narrow in such halides, and leave out excitons, which lower a real edge and so take back part of that error. In our tests on five, that gap lay from 1.5 eV under the measured edge of absorption to 0.3 above it.", "The remaining notes are on the crystal's structure and ground state.", "The gap of a halide in r²SCAN+rVV10 is typically 25 to 35% too narrow, by our tests."], "structure": {"cell": {"a": 6.367, "b": 7.518, "c": 6.055}, "sites": [["Zn", "4a", 0.0839, 0.125, 0], ["Cl", "4a", 0.0751, 0.1259, 0.3755], ["Cl", "4a", 0.0807, 0.6268, 0.3744]], "relaxed_in": "r²SCAN+rVV10", "starting_structure": "a calculated one from the Materials Project"}, "values": {"refractive_index_at_long_wavelengths": 1.75, "electronic_permittivity": 3.07, "refractive_index_at_589_nm": 1.78, "refractive_index_at_589_nm_by_polarisation": {"along a": 1.77, "along b": 1.77, "along c": 1.78}, "birefringence_at_long_wavelengths": 0.006, "birefringence_at_589_nm": 0.006, "abbe_number": 43, "onset_of_direct_absorption_at_1_per_μm_eV": 5.62, "onset_above_band_gap_eV": 0.03, "onset_of_direct_absorption_at_10_per_μm_eV": 6.25, "direct_absorption_at_589_nm_per_μm": 0, "efficiency_of_an_ideal_solar_cell_0.5_μm_thick_by_direct_absorption_percent": 0.0}, "measured": ["Measured on ZnCl2 (α, I-42d): refractive index 1.713 (at 589 nm, higher of two principal indices).", "Measured on ZnCl2 (phase not stated): refractive index 1.687 (single crystal, at 589.3 nm, in the basal plane, birefringent uniaxial form).", "Measured on ZnCl2 (phase not stated): refractive index 1.713 (at 589 nm, along c, hexagonal crystals).", "Measured on ZnCl2 (α, I-42d): refractive index 1.687 (at 589 nm, in the basal plane).", "Measured on ZnCl2 (α, I-42d): refractive index 1.713 (at 589 nm, along c).", "Measured on ZnCl2 (phase not stated): refractive index 1.681 (at 589 nm)."], "ground_state": {"method": "r²SCAN+rVV10", "program": "dft", "energy_above_hull_meV_per_atom": 0, "magnetic_order": "none"}, "notes_on_the_results": {"notes": ["Every transition is moved up by 0.98 eV, which makes the least direct gap 5.59 eV, as in HSE06. That is also its band gap.", "The transition across r²SCAN+rVV10's least direct gap, at Γ, is allowed: its Kane energy 2|p|²/m is 7.15 eV, as a mean over polarisations (7.1 along a, 6.8 along b and 7.6 along c). That is summed over the 3 transitions within about 0.03 eV of the lowest.", "The polarisations' onsets lie close together: their spread, from where one reaches 1 per μm to where all do, is 0.04 eV.", "Up to 13 eV, the mean ε₂, smoothed by 0.1 eV, has peaks of 4.9 at 10.2 eV and 5.0 at 12.4 eV."]}, "run_times": {"this_property": ["HSE06 single point with band energies (12 atoms, 3×3×3 k-mesh, bands at 7 k-points): 15 s on 16 vCPUs (AMD EPYC).", "r²SCAN+rVV10 single point with independent-particle optics (12 atoms, 72 k-points, 36-point k-mesh for the optics, 106 bands, k·p interpolation between the k-points): 40 s on 4 vCPUs (AMD EPYC).", "r²SCAN+rVV10 single point with independent-particle optics (12 atoms, 72 k-points, 1 k-point for the optics, 31 empty bands): 31 s on 4 vCPUs (AMD EPYC).", "Together these used 8.7 vCPU-minutes."]}}